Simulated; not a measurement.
{"material": "amorphous SiO₂/largely crystalline HfO₂ with an oxide layer of 75% Ge and 25% Ce", "family": "dipole layers between amorphous silica and largely crystalline hafnia", "design": {"dopant": "Ge", "codopant": "Ce", "share": 25}, "added_cations_1e14_per_cm2": {"Ce": 1.81, "Ge": 5.44}, "method": "Learned potentials made this structure. NEP89 quenched the two films, and PET-MAD relaxed them, and then, with every mass set to 25 u, melted the middle of the stack at 5000 K, held it at 3200 K for 4.5 ps, cooled it to 1400 K in 9 ps and then to 100 K, and relaxed it. r²SCAN at 500 eV (PAW, Γ point, dipole correction) then relaxed it for up to 12 steps, towards 0.12 eV/Å. Atoms tagged 0 stayed where the potentials put them, and those tagged 2 moved as one body. The undoped stacks' and crystalline oxides' values were calculated beforehand in the DFT code, with the same PAW files. A threshold shift is the vacuum step of a blank, which is the same stack with a layer of HfO₂, less this stack's.", "check_against_measurements": "This method missed its check: for six elements, differences between mean shifts were 0.32 V off, where 0.25 was allowed and predicting no change gives 0.44. That supports a large change's direction, and not its size. The other quantities are unchecked. No measured shift was compared for Ce. No measured shift was compared for Ge.", "limits": "There is no silicon channel, gate metal or fixed charge, and the layer was put at the interface by hand. The potentials have no explicit long-range electrostatics. PET-MAD's energies favour large dipoles more than r²SCAN's do, so it probably exaggerates differences between layers. The slab's free faces can set its gap. The melt's height is fixed by an assumed volume for each oxide, which the added thickness mostly repeats.", "note": "This is one small glass. Its step scatters from glass to glass by 0.6 to 1.2 V, depending on the layer, so only the mean of many is a prediction. A state's shares are as the DFT code divides it among the atoms, and another division would give other shares.", "zero_of_the_shifts": "The blank only adds HfO₂ to HfO₂, which should shift nothing, yet its vacuum step lies 0.26 ± 0.05 V from that of the stack with no layer, for an unknown cause. So the zero of these shifts is unsure by about that much, and those from the blank were mostly more negative than the measured ones.", "threshold_shift_of_all_cells_V": {"mean": -0.281, "standard_error": 0.07, "cells": 121, "mean_from_the_stack_with_no_layer": -0.006}, "r2SCAN": {"vacuum_step_hafnia_less_silica_eV": -0.591, "slab_gap_eV": 0.804, "highest_filled_state_shares": {"Si": 0.0, "O": 0.95, "Hf": 0.05, "Ce": 0.0, "Ge": 0.0}, "lowest_empty_state_shares": {"Si": 0.0, "O": 0.03, "Hf": 0.0, "Ce": 0.96, "Ge": 0.0}, "threshold_shift_V": -1.551, "largest_force_left_eV_per_angstrom": 0.113, "dopants": {"Ce": {"effective_coordination_number": 3.99, "oxygen_bond_angstrom": 2.185, "share_of_its_oxygens_on_Si": 0.44, "share_of_its_oxygens_on_Hf": 0.56}, "Ge": {"effective_coordination_number": 4.11, "oxygen_bond_angstrom": 1.777, "share_of_its_oxygens_on_Si": 0.2, "share_of_its_oxygens_on_Hf": 0.55}}, "Si_O_Si_bridges": 41, "oxygens_on_one_Si": 14, "O_O_bonds": 0}, "structure_from_the_learned_potentials": {"cell_angstrom": [10.5, 10.5, 29.0], "elements": "Si Si O O O Si O Si Si O O Si O O Si O O O O O O Si O O Si Si Si Si O O O Si O O O O Si O Si O O O O O Si O O O Si O O Si O Si O O Si O O O Si O Si O O O O O Si O Si O Hf O Hf O O O O O O O O O Hf Hf Hf Hf O O O O O O O Hf Hf Hf O O O O O Hf Hf O O O O Hf O Hf O O O Hf O Hf Hf O Hf O O Hf O O O O Hf Hf Hf O Hf O O O O O Hf O Hf O O O O Ce O O O Ge O O O O O O Ce O O O Ge Ge O Ge O Ge Ge O", "tags": "110100111011100001001011010000100110001000000011011111000101111100111011111111111121212121222112112221222221222212122122121212212121112121111222111111111111111111111111", "positions_angstrom": [[10.119, 4.626, 12.549], [5.721, 7.563, 9.4], [6.332, 1.3, 5.07], [4.814, 2.472, 10.63], [5.314, 8.679, 8.278], [4.929, 1.329, 5.924], [3.728, 0.614, 12.242], [8.053, 4.981, 10.178], [9.633, 0.149, 11.844], [9.841, 3.925, 6.798], [6.483, 4.704, 10.668], [9.302, 5.136, 15.231], [1.607, 3.176, 11.193], [1.359, 10.039, 5.317], [8.41, 9.022, 7.265], [3.289, 8.158, 5.497], [5.456, 6.79, 6.294], [8.626, 6.592, 10.208], [3.045, 9.826, 7.51], [9.927, 9.384, 6.836], [4.476, 6.646, 9.854], [8.284, 3.799, 7.259], [2.474, 1.286, 9.88], [0.013, 0.999, 10.736], [10.483, 0.13, 5.962], [0.277, 10.387, 14.787], [7.74, 1.018, 5.845], [6.879, 6.454, 6.988], [4.402, 2.863, 6.004], [0.426, 1.409, 6.832], [9.1, 9.184, 11.267], [3.821, 6.833, 6.276], [3.861, 0.31, 5.234], [6.946, 8.908, 16.142], [4.194, 9.089, 18.791], [8.003, 7.577, 6.66], [0.567, 2.962, 7.224], [3.082, 6.84, 7.755], [1.073, 2.076, 10.13], [7.867, 2.301, 6.831], [8.279, 9.181, 8.857], [9.19, 0.723, 5.091], [6.716, 6.516, 8.607], [3.444, 5.372, 5.65], [4.472, 10.071, 8.283], [1.948, 3.514, 6.649], [9.23, 2.817, 20.288], [4.547, 10.439, 9.849], [2.856, 9.693, 5.88], [2.401, 7.12, 13.845], [9.064, 4.306, 11.302], [3.423, 5.817, 8.927], [6.641, 8.183, 10.578], [5.775, 5.298, 18.346], [8.104, 3.951, 8.851], [0.556, 2.949, 8.842], [3.469, 4.04, 6.6], [0.02, 10.337, 13.179], [7.447, 10.14, 6.627], [4.568, 8.361, 12.34], [5.22, 3.895, 11.308], [2.962, 1.694, 15.258], [2.157, 4.692, 11.231], [0.984, 5.411, 12.106], [3.98, 4.497, 8.105], [5.157, 0.792, 7.458], [2.121, 5.431, 9.781], [5.049, 6.021, 14.175], [3.873, 1.133, 10.696], [7.414, 4.981, 6.563], [8.247, 8.243, 10.239], [9.185, 5.455, 13.612], [7.728, 1.126, 19.813], [10.439, 3.255, 13.362], [4.093, 3.607, 19.718], [3.796, 4.704, 11.499], [9.557, 0.249, 20.21], [4.292, 8.987, 14.73], [7.954, 10.437, 18.059], [2.243, 6.92, 16.606], [9.665, 5.389, 19.244], [10.395, 3.011, 18.025], [2.331, 9.583, 23.921], [6.024, 7.865, 20.198], [2.329, 2.899, 22.395], [9.005, 8.059, 16.559], [5.828, 8.148, 22.401], [1.546, 3.098, 15.004], [4.079, 6.744, 21.915], [2.882, 5.435, 19.168], [9.33, 9.579, 23.926], [7.579, 9.266, 22.108], [2.328, 1.522, 23.868], [6.042, 0.013, 19.788], [5.786, 2.699, 20.343], [4.081, 0.233, 23.493], [4.192, 2.285, 16.631], [9.279, 1.198, 16.984], [2.329, 6.773, 23.871], [0.579, 9.266, 22.105], [0.582, 6.745, 21.914], [5.253, 6.766, 17.879], [0.579, 4.016, 22.103], [5.829, 2.899, 22.396], [7.58, 0.232, 23.494], [2.327, 4.331, 23.922], [7.578, 6.746, 21.915], [1.946, 0.135, 20.009], [4.078, 1.495, 21.912], [7.58, 5.482, 23.494], [0.582, 1.494, 21.91], [9.33, 2.898, 22.395], [5.27, 5.349, 19.934], [5.831, 4.327, 23.925], [9.405, 8.025, 20.338], [4.079, 5.483, 23.496], [7.581, 1.494, 21.911], [8.047, 6.671, 19.841], [0.58, 5.482, 23.493], [9.33, 6.769, 23.868], [0.583, 1.691, 19.717], [4.08, 4.017, 22.107], [0.286, 0.409, 18.107], [9.33, 8.148, 22.399], [7.78, 7.764, 18.253], [4.082, 9.269, 22.104], [9.329, 1.518, 23.864], [7.374, 5.031, 18.571], [2.33, 8.149, 22.398], [3.957, 0.268, 19.912], [0.58, 0.233, 23.491], [3.856, 1.752, 18.634], [6.235, 9.074, 18.261], [0.349, 4.772, 15.684], [5.829, 9.577, 23.93], [2.219, 8.038, 20.231], [9.33, 4.329, 23.922], [2.226, 2.904, 20.294], [4.024, 7.131, 19.68], [6.019, 0.263, 13.797], [0.447, 9.141, 19.517], [5.83, 1.517, 23.863], [7.58, 4.017, 22.105], [5.827, 6.768, 23.87], [2.454, 3.666, 16.79], [7.93, 2.583, 13.739], [8.514, 6.136, 16.191], [5.716, 3.63, 12.848], [0.026, 8.076, 17.896], [6.459, 10.469, 15.51], [2.916, 4.079, 13.902], [8.411, 1.115, 12.306], [5.375, 3.334, 15.358], [9.539, 9.894, 15.742], [7.752, 1.186, 15.462], [10.346, 7.452, 15.115], [1.317, 5.376, 17.716], [4.972, 3.979, 17.855], [8.539, 3.668, 15.408], [5.347, 0.498, 16.748], [4.104, 7.438, 13.811], [4.616, 4.298, 14.14], [0.223, 1.452, 15.342], [1.53, 7.767, 15.24], [7.948, 2.427, 18.175], [8.918, 3.839, 18.781], [4.589, 9.92, 13.206], [1.609, 9.544, 15.141]]}, "structure_after_r2SCAN": {"cell_angstrom": [10.5, 10.5, 29.0], "elements": "Si Si O O O Si O Si Si O O Si O O Si O O O O O O Si O O Si Si Si Si O O O Si O O O O Si O Si O O O O O Si O O O Si O O Si O Si O O Si O O O Si O Si O O O O O Si O Si O Hf O Hf O O O O O O O O O Hf Hf Hf Hf O O O O O O O Hf Hf Hf O O O O O Hf Hf O O O O Hf O Hf O O O Hf O Hf Hf O Hf O O Hf O O O O Hf Hf Hf O Hf O O O O O Hf O Hf O O O O Ce O O O Ge O O O O O O Ce O O O Ge Ge O Ge O Ge Ge O", "tags": "110100111011100001001011010000100110001000000011011111000101111100111011111111111121212121222112112221222221222212122122121212212121112121111222111111111111111111111111", "positions_angstrom": [[9.992, 4.729, 12.498], [5.701, 7.558, 9.398], [6.332, 1.3, 5.07], [4.755, 2.495, 10.635], [5.314, 8.679, 8.278], [4.929, 1.329, 5.924], [3.554, 0.651, 12.185], [7.975, 5.001, 10.151], [9.552, 0.178, 11.829], [9.841, 3.925, 6.798], [6.406, 4.706, 10.642], [9.058, 5.347, 15.117], [1.55, 3.17, 11.206], [1.359, 10.039, 5.317], [8.41, 9.022, 7.265], [3.289, 8.158, 5.497], [5.456, 6.79, 6.294], [8.586, 6.601, 10.214], [3.045, 9.826, 7.51], [9.927, 9.384, 6.836], [4.46, 6.637, 9.848], [8.284, 3.799, 7.259], [2.433, 1.315, 9.813], [-0.026, 0.999, 10.734], [10.483, 0.13, 5.962], [0.018, 10.478, 14.824], [7.74, 1.018, 5.845], [6.879, 6.454, 6.988], [4.402, 2.863, 6.004], [0.426, 1.409, 6.832], [9.057, 9.198, 11.27], [3.821, 6.833, 6.276], [3.861, 0.31, 5.234], [6.628, 9.013, 16.066], [3.808, 9.178, 18.712], [8.003, 7.577, 6.66], [0.567, 2.962, 7.224], [3.082, 6.84, 7.755], [1.035, 2.074, 10.129], [7.867, 2.301, 6.831], [8.279, 9.181, 8.857], [9.19, 0.723, 5.091], [6.716, 6.516, 8.607], [3.444, 5.372, 5.65], [4.472, 10.071, 8.283], [1.948, 3.514, 6.649], [8.825, 2.949, 20.227], [4.517, 10.466, 9.842], [2.856, 9.693, 5.88], [2.119, 7.19, 13.949], [8.946, 4.309, 11.288], [3.402, 5.81, 8.925], [6.606, 8.189, 10.58], [5.389, 5.372, 18.284], [8.104, 3.951, 8.851], [0.556, 2.949, 8.842], [3.469, 4.04, 6.6], [-0.116, 10.404, 13.202], [7.447, 10.14, 6.627], [4.306, 8.361, 12.314], [5.13, 3.932, 11.304], [2.631, 1.748, 15.22], [2.066, 4.699, 11.203], [0.869, 5.454, 12.009], [3.98, 4.497, 8.105], [5.157, 0.792, 7.458], [2.074, 5.417, 9.737], [4.785, 6.08, 14.16], [3.806, 1.16, 10.659], [7.414, 4.981, 6.563], [8.215, 8.253, 10.244], [9.082, 5.645, 13.493], [7.315, 1.245, 19.757], [10.267, 3.364, 13.332], [3.716, 3.674, 19.677], [3.705, 4.732, 11.478], [9.153, 0.374, 20.15], [4.032, 9.071, 14.688], [7.588, 10.549, 17.996], [1.887, 7.015, 16.728], [9.282, 5.504, 19.141], [10.011, 3.11, 17.965], [1.933, 9.682, 23.862], [5.632, 7.957, 20.128], [1.931, 2.998, 22.336], [8.639, 8.164, 16.521], [5.43, 8.247, 22.342], [1.275, 3.185, 14.976], [3.681, 6.844, 21.856], [2.517, 5.501, 19.156], [8.933, 9.678, 23.867], [7.181, 9.366, 22.049], [1.93, 1.622, 23.809], [5.656, 0.104, 19.72], [5.427, 2.79, 20.281], [3.683, 0.333, 23.434], [3.848, 2.333, 16.615], [8.946, 1.284, 16.974], [1.932, 6.872, 23.812], [0.182, 9.366, 22.046], [0.184, 6.845, 21.855], [4.861, 6.829, 17.805], [0.181, 4.116, 22.044], [5.431, 2.999, 22.337], [7.182, 0.332, 23.435], [1.929, 4.431, 23.863], [7.18, 6.846, 21.856], [1.554, 0.237, 19.996], [3.68, 1.595, 21.853], [7.182, 5.582, 23.435], [0.184, 1.594, 21.851], [8.932, 2.998, 22.336], [4.895, 5.435, 19.874], [5.433, 4.427, 23.866], [8.997, 8.121, 20.278], [3.681, 5.582, 23.437], [7.183, 1.594, 21.852], [7.628, 6.792, 19.78], [0.182, 5.582, 23.434], [8.932, 6.869, 23.809], [0.202, 1.788, 19.686], [3.682, 4.116, 22.048], [-0.061, 0.5, 18.078], [8.932, 8.248, 22.34], [7.384, 7.873, 18.187], [3.685, 9.368, 22.045], [8.932, 1.618, 23.805], [6.992, 5.121, 18.508], [1.933, 8.248, 22.339], [3.557, 0.31, 19.886], [0.182, 0.333, 23.432], [3.493, 1.807, 18.613], [5.848, 9.196, 18.182], [0.043, 4.878, 15.668], [5.431, 9.676, 23.871], [1.836, 8.138, 20.163], [8.932, 4.429, 23.864], [1.824, 3.017, 20.223], [3.642, 7.224, 19.608], [5.807, 0.3, 13.714], [0.058, 9.241, 19.486], [5.433, 1.616, 23.804], [7.182, 4.116, 22.046], [5.429, 6.867, 23.812], [2.108, 3.711, 16.781], [7.771, 2.625, 13.648], [8.158, 6.257, 16.073], [5.581, 3.713, 12.863], [-0.376, 8.198, 17.864], [6.178, 10.584, 15.448], [2.678, 4.136, 13.843], [8.303, 1.143, 12.229], [5.044, 3.364, 15.35], [9.222, 9.986, 15.696], [7.457, 1.32, 15.399], [10.058, 7.512, 15.132], [0.935, 5.398, 17.746], [4.594, 4.044, 17.812], [8.248, 3.865, 15.197], [5.034, 0.573, 16.68], [3.821, 7.495, 13.821], [4.38, 4.353, 14.111], [-0.101, 1.558, 15.321], [1.235, 7.856, 15.335], [7.579, 2.529, 18.095], [8.527, 3.948, 18.715], [4.378, 9.938, 13.147], [1.315, 9.629, 15.275]]}, "run_times": ["melt and quench of 2 cells with the learned potential PET-MAD, 64 runs (168 atoms): 2,099 to 6,248 s each on 4 vCPUs (AMD EPYC, Intel Xeon).", "r²SCAN relaxation, 127 runs (168 atoms): 336 to 10,335 s each on 16 vCPUs (AMD EPYC, Intel Xeon).", "HSE06 single point, 4 runs (168 atoms): 605 to 1,280 s each on 16 vCPUs (AMD EPYC, Intel Xeon)."]}